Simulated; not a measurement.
{"formula": "BaSb2Se4", "space_group": "P2_1/c", "property": "point defect", "of": {"defect": "Se vacancy", "site": ["Se", "4e", 0.2321, 0.1553, 0.5717]}, "method": {"name": "HSE06 supercell at one k-point, with the atoms held where r²SCAN+rVV10 left them after a search in PBEsol, and corrected for its size", "program": "VASP 6.6.1, with our DFT code for the band gap and the permittivities, and pydefect 0.10.1 for the correction", "known_error": "Seven anion vacancies' levels were 0.5 eV from measured ones on average."}, "notes": ["The remaining notes are on the crystal's structure and ground state.", "The gap in r²SCAN+rVV10 is typically 20 to 30% too narrow, by our tests."], "caution": "Some of these results are doubtful; see the notes after them.", "structure": {"cell": {"a": 8.572, "b": 20.863, "c": 12.495, "beta": 132.21}, "sites": [["Ba", "4e", 0.1572, 0.1913, 0.1053], ["Ba", "4e", 0.3378, 0.7039, 0.8951], ["Sb", "4e", 0.0106, 0.5058, 0.3551], ["Sb", "4e", 0.1611, 0.6224, 0.1422], ["Sb", "4e", 0.3773, 0.1108, 0.882], ["Sb", "4e", 0.3956, 0.0347, 0.5936], ["Se", "4e", 0.0168, 0.0362, 0.6654], ["Se", "4e", 0.1906, 0.6454, 0.3595], ["Se", "4e", 0.2017, 0.2172, 0.8564], ["Se", "4e", 0.2321, 0.1553, 0.5717], ["Se", "4e", 0.2343, 0.5879, 0.6787], ["Se", "4e", 0.3174, 0.7301, 0.1461], ["Se", "4e", 0.3643, 0.0584, 0.0695], ["Se", "4e", 0.3978, 0.0758, 0.3967]], "relaxed_in": "r²SCAN+rVV10", "starting_structure": "a measured one from the Crystallography Open Database"}, "values": {"host_band_gap_eV": 1.64, "stable_charges": [2, 0], "further_charges_may_be_stable": true, "transition_levels": [{"charges": "+2/0", "above_valence_band_eV": 0.7, "below_conduction_band_eV": 0.95}]}, "ground_state": {"method": "r²SCAN+rVV10", "program": "our DFT code", "energy_above_hull_meV_per_atom": 0, "magnetic_order": "none"}, "notes_on_the_results": {"notes": ["Charges from +2 to 0 were calculated, in a supercell of 112 atoms whose images lie 12.5 Å apart. There, at one mean-value k-point, away from Γ, VASP relaxed nine defect structures with PBEsol, and then, with r²SCAN+rVV10, the best at each charge that the defect held. A relaxation stops, often at its first step in the second functional, once it is predicted to gain under 4 meV more in the first or 8 meV in the second, and that gain is counted. One that runs out of steps may have up to 50 meV left. The size correction (after Kumagai and Oba) uses a static permittivity of 17 to 50 by axis. Of three sites it is on the one that is lowest at a charge of +2, by 0.02 and 0.41 eV in PBEsol. Its other charges were started only there, and on another site its levels may differ. Of the eight sites that Se has, only three were calculated.", "VASP then ran HSE06 on three of the defect's structures and on the perfect cell, with the atoms held. Those are the states that were stable in r²SCAN or might become so, and the hybrid hasn't tested any other charge. The valence-band top is the perfect cell's highest level, moved by r²SCAN's step from its k-point to the true top, and the gap of 1.6 eV is HSE06's by our DFT code. These values leave out spin–orbit coupling, which narrows the ground state's gap by 0.07 eV.", "As the Fermi level rises through the gap, the defect's charge goes from +2 to 0. (+2/0) lies 0.70 eV above the valence-band top and 0.95 eV below the conduction-band bottom. It takes more than one electron at once, but there the charge +1 lies 0.00 eV higher, so near that a negative U isn't shown. No negative state was found to be stable in the gap.", "Counting from the valence-band top, the study from r²SCAN+rVV10's energies, in the same gap, has (+2/+1) at 0.59 eV; (+1/0) at 0.66 eV.", "At a charge of +2, its 2 nearest Sb (at first 2.62 to 2.80 Å away) move by 0.1 to 0.5 Å outwards. At a charge of 0, its 2 nearest Sb (at first 2.62 to 2.80 Å away) move by up to 0.1 Å outwards and 0.5 Å inwards.", "No run was made at a negative charge, since the search stops where PBEsol shows no level of the defect's own for more electrons, so such a state isn't ruled out.", "The study in r²SCAN has these doubts, which the hybrid hasn't tested. With the Fermi level at the conduction-band bottom, Sb on Se's site and a distant vacancy of Sb together cost 2.0 eV less, so there this vacancy may turn into such a pair."]}, "run_times": {"this_property": ["Our DFT code, r²SCAN single point, 2 runs (56 atoms): 21 s (8 k-points) and 43 s (24 k-points) on 16 vCPUs (AMD EPYC).", "Our DFT code, r²SCAN single point with band energies, 6 runs (56 atoms, 8 k-points): from 32 s (bands at 11 k-points) to 1.9 min (bands at 53 k-points) on 16 vCPUs (AMD EPYC), summing to 7.0 min.", "Our DFT code, r²SCAN single point with band energies (56 atoms, 16 k-points, bands at 4 k-points): 3.2 min on 4 vCPUs (Intel Xeon).", "Our DFT code, HSE06 single point with band energies (56 atoms, 4 k-points, bands at 3 k-points): 95 min on 32 vCPUs (Intel Xeon).", "Our DFT code, r²SCAN DFPT Γ-point phonons, permittivity and Born charges with their ground state (56 atoms, 12 k-points, further k-points of its own for the field's response): 17 min on 16 vCPUs (AMD EPYC).", "Our DFT code, r²SCAN DFPT Γ-point phonons with their ground state (56 atoms, 36 k-points): 32 s on one H100 GPU.", "pydefect, finite-size charge corrections, 10 runs: 2 to 3 s each on 4 vCPUs, summing to 23 s.", "Its runs, timed or not, include those on the perfect crystal, and the semilocal search for the defect's structures."]}}